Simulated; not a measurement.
{"formula": "Mg3AgAu5", "space_group": "P6_3/mcm", "property": "relaxed structure and formation energy", "method": {"name": "r²SCAN", "program": "dft", "known_error": "On alloys and other crystals with few anions or none in our tests, it missed measured formation enthalpies by 0.05 eV per atom and volumes by 1.5% on average. Its competing phases and elements may have used any of our builds. Put on one zero, their energies agreed within 0.13 meV per atom in nine of ten, but about one magnetic run in fifty ended in another state."}, "notes": ["A learned potential took the relaxation's first steps, and DFT finished it. No distortion of lower symmetry was looked for, except any that an order of spins or orbitals brings, so the crystal may be unstable against one.", "The values with spin–orbit coupling rest on a further run, with no atom moved. All the others leave it out.", "The hull is built from a list of measured and predicted phases of these elements, in the same method. Most of those were relaxed by a learned potential and then loosely by DFT, which in a few left the potential's cell as it was.", "In our tests the cohesive energies of 22 transition metals missed by 0.4 eV per atom on average, and a compound carries its elements' errors in proportion.", "The states at the Fermi level are averaged over about 0.1 eV.", "A label such as Au1 counts that element's sites, in the structure's order.", "The formation energy is relative to hcp Mg, fcc Ag and fcc Au.", "Our list of phases has no other structure of this formula, so none was compared."], "structure": {"cell": {"a": 8.014, "c": 5.662}, "sites": [["Mg", "6g", 0.3471, 0, 0.25], ["Ag", "2b", 0, 0, 0], ["Au", "4d", "1/3", "2/3", 0], ["Au", "6g", 0.6806, 0, 0.25]], "relaxed_in": "r²SCAN", "before_relaxation": {"source": "a calculated one from the Alexandria database", "space_group": "P6_3/mcm", "cell": {"a": 8.087, "c": 5.734}, "sites": [["Mg", "6g", 0.3441, 0, 0.25], ["Ag", "2b", 0, 0, 0], ["Au", "4d", "1/3", "2/3", 0], ["Au", "6g", 0.6778, 0, 0.25]]}}, "values": {"formation_energy_eV_per_atom": -0.431, "energy_above_hull_meV_per_atom": 25, "cohesive_energy_eV_per_atom": 3.22, "band_gap_eV": 0.0, "states_at_fermi_level_per_eV_per_atom": 0.31, "unenhanced_sommerfeld_coefficient_mJ_per_K2_per_mol_of_atoms": 0.73, "density_g_per_cm3": 12.29, "volume_Å3_per_atom": 17.5, "magnetic_order": "none", "formation_energy_with_spin_orbit_eV_per_atom": -0.432, "band_gap_with_spin_orbit_eV": 0.0, "states_at_fermi_level_with_spin_orbit_per_eV_per_atom": 0.32, "dimensions_of_bonding": 3, "is_polar": false, "nearest_neighbours_Å": {"Mg–Au": 2.67, "Ag–Ag": 2.83, "Au–Au": 2.83}, "neighbours": {"Mg": "9 Au at 2.67 to 2.98 Å and 2 Ag at 3.12 Å", "Ag": "2 Ag at 2.83 Å, 6 Au at 2.93 Å and 6 Mg at 3.12 Å", "Au1": "8 Au (2 at 2.83 and 6 at 3.07 Å) and 6 Mg at 2.98 Å", "Au2": "5 Mg (1 at 2.67, 2 at 2.68 and 2 at 2.84 Å), 2 Ag at 2.93 Å and 4 Au at 3.07 Å"}, "shortest_distances_of_other_pairs_Å": {"Mg–Mg": 3.74}, "lowest_mixture_of_other_formulas": [{"formula": "Mg2Au3", "space_group": "I4/mmm", "share_of_atoms": 0.802, "formation_energy_eV_per_atom": -0.533, "structure_is_from": "Alexandria"}, {"formula": "Ag3Au", "space_group": "Pm-3m", "share_of_atoms": 0.148, "formation_energy_eV_per_atom": -0.059, "structure_is_from": "the Materials Project"}, {"formula": "MgAu3", "space_group": "Cmcm", "share_of_atoms": 0.049, "formation_energy_eV_per_atom": -0.408, "structure_is_from": "the Materials Project"}], "energy_above_that_mixture_meV_per_atom": 25}, "notes_on_the_results": {"notes": ["The relaxed crystal is itself among the listed phases, one from Alexandria.", "No lower state came from starting with parallel spins."]}, "run_times": {"relaxation_and_ground_state": ["The learned potential PET-MAD, first guess at the structure, which DFT may not use (18 atoms): 12 s on 4 vCPUs (AMD EPYC).", "r²SCAN single point, 3 runs (18 atoms): from 18 s (36 k-points, spin-polarised) to 55 s (324 k-points) on 4 vCPUs (Intel Xeon), summing to 93 s.", "r²SCAN single point, 2 runs (18 atoms, 175 k-points, spin-polarised, light settings): 6 to 24 s each on 16 vCPUs.", "r²SCAN relaxation, 2 runs (18 atoms): 8 s (175 k-points, 6 steps) and 26 s (324 k-points, 4 steps) on 16 vCPUs.", "r²SCAN single point with band energies (18 atoms, 175 k-points, bands at 78 k-points): 31 s on 16 vCPUs (Intel Xeon).", "r²SCAN single point with density of states (18 atoms, 80 k-points, 640-point k-mesh for the density of states): 8 s on 16 vCPUs (AMD EPYC).", "r²SCAN+SOC single point with density of states (18 atoms, 80 k-points, 640-point k-mesh for the density of states): 30 s on 16 vCPUs (AMD EPYC).", "Together these used 42 vCPU-minutes."]}}